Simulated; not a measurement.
{"film": "amorphous In–Ga–Zn oxide (In:Ga:Zn = 2:3:1)", "defect": "one H in an oxygen vacancy", "method": "Plane-wave PAW DFT in VASP 6.6.1, with the potentials In_d, Ga_d_GW, Zn, O and H, at 450 eV, in a periodic amorphous cell of about 72 metal atoms, made self-consistent at the one k-point (¼, ¼, ¼). Each run begins with a rough one in PBEsol, which in a charged cell gives a BRMIX warning, as it starts from neutral atoms. Every run is a single point at a structure that r²SCAN relaxed in our DFT code, in a cell that a learned potential had quenched. A defect's structure is a minimum from a search about one site. It needn't be the lowest there, nor its charge the stable one. The cell has one defect for about 100 O, and a uniform background cancels any charge. Its O are matched to the perfect film's by the least movement, which also names any vacant site, and a distance from the defect is from the nearest of that site and its H. r²SCAN and LAK are meta-GGAs, and HSE06 is a screened hybrid. A shift is a core electron's binding energy, as XPS sees it, less its element's mean in the perfect cell. An initial-state shift has no hole, and is that of the depth of r²SCAN's 1s level, for the metals too. A shift with the hole comes from the cost in total energy of taking an electron from one atom's O 1s, In 3d, Ga 2p or Zn 2p shell and out of the cell, while the valence electrons relax, without spin, and the atoms and the other core electrons are held. That cost less the 1s level's depth is set against its mean over eight O, or two atoms of that metal, drawn at random from the perfect cell, and the difference is added to the initial-state shift. A defect's cell is aligned with the perfect one on the levels of the half of the atoms that lie furthest from the defect. The atoms described are any hydroxyl's O, the nearest metal to any H on metal and, where electrons are trapped, the nearby metal or pair of metals whose spheres gain most s electrons in r²SCAN. Beside an H, those must also match the metals that hold the electrons in our DFT code. If that leaves no O or no metal, the most changed one is added, which is that within 4 Å whose 1s level the defect moves most, up or down. In, Ga and Zn count as bonded to O within 2.65, 2.35 and 2.5 Å, and to H within 2.45, 2.2 and 2.25, and H to O within 1.3.", "film's_making": "The film is modelled by 8 cubic, periodic and stoichiometric cells of 174 atoms, with no surface and no hydrogen of their own. A learned potential cooled each from a melt, at 10 K/ps from 1,900 to 700 K, at no pressure. r²SCAN relaxed the cells to zero pressure, though a cube keeps a shear stress of about 1 GPa, and aged them: it put a vacancy (neutral, and +2) or a proton at each O, or a hydride beside each metal atom, relaxed, undid that and relaxed again, and kept any form that was over 0.04 eV lower with no O–O or metal–metal bond. A wider search can still find lower ones. A sputtered or ALD film isn't made so, and its structure may differ.", "known_errors": "An initial-state shift can have the wrong sign beside a defect: in our first 450 or so defects, r²SCAN's hole added 0.4 to 1.0 eV at a hydroxyl, and took 0.3 to 1.0 eV from a metal with trapped electrons, 0.2 ± 0.1 from a hydride's metal and 0.1 ± 0.2 from an O beside a vacancy. Beside a charged defect that was alone, with no free carriers, the shifts would be roughly 0.2 eV higher for each positive charge and lower for each negative one, which can be 100% of them, and that isn't added. The few drawn atoms leave the zero of the shifts with a hole unsure by about 0.04 eV, or 8% of a shift of 0.5 eV. In five defects' cells, a cutoff of 600 eV or four k-points moved r²SCAN's shifts by at most 0.01 eV, or 2% of their mean size. Between gases, such shifts were within about 5% of those of PySCF with all electrons, though each metal had only two or three gases. No larger cell was tried, and no second code has repeated a film.", "lab_check": "Against hydroxyls' measured O 1s shifts in eight crystalline hydroxides and oxyhydroxides, r²SCAN's were 14% (0.16 eV) off on average, mostly too small, which passes our bar of 25%. LAK's and HSE06's were 12% off. In amorphous InGaZnO₄, ZnGa₂O₄ and ZnAl₂O₄, seven separations of O 1s from a metal's line, less the same in that metal's own oxide, were 92% (0.23 eV) off in r²SCAN, which misses that bar, though the sources themselves scatter by 0.1 to 0.3 eV. The shifts of metal–metal bonds in GaSe and InSe had the right sign and were 33% too small, but are too few for a test. No shift at a vacancy or a hydride was checked.", "series": "XPS shifts: single H atoms in oxygen vacancies in amorphous In–Ga–Zn oxide (In:Ga:Zn = 2:3:1)", "cell": {"name": "cell 7, site 98", "atoms_with_no_defect": "In24 Ga36 Zn12 O102", "side_Å": 12.98, "film's_density_g/cm³": 5.81}, "charge": "+1", "hydrogen_is": "H on metal", "metals_about_the_vacant_site_in_the_perfect_film": "InGa2Zn", "atoms_within_4_Å_of_the_defect_or_described_below,_by_their_numbers_in_this_cell,_xyz_in_Å": "the vacant site: -0.98 -0.41 0.54; H 173: 0.00 0.00 0.00; Ga 50: 0.58 -0.84 1.30; O 87: -0.82 -0.81 2.44; In 22: -1.05 1.54 -0.90; Zn 62: -2.70 -0.75 1.94; O 157: 0.61 2.55 0.14; O 113: 1.66 -2.04 0.48; O 110: -2.26 0.02 -1.81; Zn 64: 1.53 -1.95 -1.39; O 104: -0.31 -1.76 -2.27; O 91: 1.53 0.36 2.48; Ga 48: 1.78 1.91 1.46; O 77: -2.34 2.28 0.53; O 82: 0.46 1.74 -2.47; Ga 28: -2.14 -1.84 -2.00; O 162: 2.34 -0.22 -2.16; O 108: -3.20 -2.50 -0.61; O 96: -4.28 -0.14 0.84; O 85: 3.14 1.28 0.44; In 16: 2.46 1.85 -1.51; In 6: 0.58 -0.22 -3.41; O 111: -3.13 0.67 3.18; In 11: -0.03 0.37 4.05; O 154: -2.90 -2.47 2.98; O 90: -0.30 -3.79 2.05; In 21: -2.40 2.54 2.64; Ga 25: -4.70 -1.33 -0.48", "about_this_form": ["The film doesn't go back once this defect is undone, so its changes include a lasting rearrangement."], "atoms": [{"line": "O 1s of atom 87", "is": "the most changed O within 4 Å", "neighbours_(and_how_many_O_each_metal_has)": "Ga at 1.81 Å (3 O), Zn at 1.95 Å (4 O), In at 2.14 Å (5 O)", "from_the_defect_Å": 1.96, "in_the_perfect_film": "Ga at 1.83 Å (4 O), Ga at 1.99 Å (5 O), In at 2.18 Å (6 O)", "moved_from_there_Å": 1.12, "initial-state_shift_in_r²SCAN_eV": -0.19, "of_which_the_change_from_the_perfect_film_eV": 0.38, "shift_with_the_hole_eV": {"r²SCAN": -0.21, "LAK": -0.21, "HSE06": -0.23}}, {"line": "Ga 2p of atom 50", "is": "the nearest metal to an H on metal", "neighbours": "O at 1.80, 1.81 and 1.93 Å; H at 1.65 Å; nearest metal Ga at 3.01 Å", "from_the_defect_Å": 1.65, "in_the_perfect_film": "O at 1.81, 1.83, 1.88 and 1.90 Å; nearest metal Ga at 2.98 Å", "moved_from_there_Å": 0.3, "initial-state_shift_in_r²SCAN_eV": 0.29, "of_which_the_change_from_the_perfect_film_eV": 0.28, "shift_with_the_hole_eV": {"r²SCAN": 0.07, "LAK": 0.07, "HSE06": 0.1}}], "other_atoms_within_4_Å": {"columns": "the atom (and its neighbours), its distance from the defect in Å, its initial-state shift in r²SCAN, and the change in that from the perfect film, in eV", "rows": ["In 22 (5 O and 1 H, was 6 O) 2.07 0.13 -0.10", "Zn 62 (4 O) 2.24 0.20 0.03", "O 157 (In3Ga, was In2Ga) 2.63 0.22 -0.14", "O 113 (InGaZn) 2.67 0.01 0.06", "O 110 (In2Ga) 2.71 -0.06 -0.04", "Zn 64 (4 O) 2.84 -0.08 0.09", "O 104 (InGaZn) 2.89 -0.08 0.01", "O 91 (In2Ga2, was InGa2) 2.94 0.55 0.28", "Ga 48 (4 O) 3.00 0.17 0.17", "O 77 (In2Zn) 3.01 -0.45 -0.32", "O 82 (In4) 3.06 0.20 0.05", "Ga 28 (4 O) 3.13 0.43 0.37", "O 162 (In2Zn2) 3.19 -0.24 0.04", "O 108 (InGa2, was Ga2) 3.26 0.04 -0.01", "O 96 (Ga2Zn) 3.32 0.32 0.22", "O 85 (InGa2) 3.42 0.20 -0.07", "In 16 (6 O, was 5 O) 3.43 0.16 -0.02", "In 6 (5 O) 3.46 0.18 0.04", "O 111 (InGaZn) 3.57 -0.54 -0.29", "In 11 (5 O, was 6 O) 3.72 0.15 0.23", "O 154 (InGaZn2) 3.73 0.22 0.03", "O 90 (InGa2) 3.76 -0.22 0.04", "In 21 (6 O) 3.89 -0.38 -0.12", "Ga 25 (4 O) 3.96 0.14 0.08"]}, "initial-state_shifts_in_r²SCAN_of_the_cell's_101_O": {"mean_change_from_the_perfect_film_of_the_15_within_4_Å_eV": 0.02, "greatest_eV": {"here": 0.76, "at_the_same_sites_in_the_perfect_film": 0.7}, "number_over_+0.8_eV": {"here": 0, "at_the_same_sites_in_the_perfect_film": 0}}, "rough_addition_to_the_shifts_beside_the_defect_if_it_were_alone,_with_no_background_or_free_carriers,_as_a_point_charge_in_the_film's_calculated_static_permittivity_eV": 0.2, "mean_seconds_for_one_hole_on_16_vCPUs,_with_the_last_two_starting_from_r²SCAN's_orbitals": {"the start in PBEsol": 246, "r²SCAN": 416, "LAK": 550, "HSE06": 2714}, "run_times": ["r²SCAN ground state, with core levels and field gradients, in VASP, 2 runs (174 atoms): 748 to 756 s each on 16 vCPUs (AMD EPYC).", "single points with a core hole in r²SCAN, then LAK, then HSE06, in VASP, 2 runs (174 atoms): 3,738 to 4,120 s each on 16 vCPUs (AMD EPYC, Intel Xeon).", "LAK ground state, with core levels and field gradients, in VASP (174 atoms): 724 s on 16 vCPUs (Intel Xeon).", "HSE06 ground state, with core levels and field gradients, in VASP (174 atoms): 3,223 s on 16 vCPUs (Intel Xeon)."]}